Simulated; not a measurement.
{"formula": "C15H15FN2O3", "space_group": "P-1", "property": "effective masses", "method": {"name": "r²SCAN+rVV10 without spin–orbit coupling or phonons, as the bare bands' conductivity masses, averaged over each edge's carriers at 300 K", "program": "The DFT code and BoltzTraP2 26.3.1"}, "notes": ["A carrier's mass is the harmonic mean over directions.", "The distance to the next band is the least at one k-point, among the states within 0.1 eV of the edge.", "A density-of-states mass gives the effective density of states at 300 K, and can lie under the conductivity mass where a band isn't parabolic.", "Values are capped at 50 mₑ. A heavier mass is only rough, and the interpolation's noise can make it far too light.", "Coordinates of k are in the reciprocal axes of the conventional cell.", "The remaining notes are on the crystal's structure and ground state.", "In a crystal of molecules, the gap in r²SCAN+rVV10 was typically 35 to 45% narrower than by G₀W₀ in our tests."], "caution": "Some of these results are doubtful; see the notes after them.", "values": {"electron_mass_mₑ": 6.9, "electron_masses_by_direction_mₑ": {"along a": 2.4, "at 3° from [111]": "over 50", "at 8° from [01−1]": "over 50"}, "electron_density_of_states_mass_mₑ": 6.8, "effective_density_of_conduction_states_at_300_K_per_cm3": 4.4e+20, "conduction_bottom_at": "zone-boundary point k = (0.5, −0.5, 0)", "distance_to_the_next_conduction_band_eV": 0.13, "hole_mass_mₑ": 8.6, "hole_masses_by_direction_mₑ": {"along a": 3.3, "at 18° from [110]": 30, "at 11° from the normal to the ab plane": "over 50"}, "hole_density_of_states_mass_mₑ": 7.3, "effective_density_of_valence_states_at_300_K_per_cm3": 5e+20, "valence_top_at": "zone-boundary point k = (0, 0.5, 0)", "distance_to_the_next_valence_band_eV": 0.01}, "structure": {"cell": {"a": 5.825, "b": 10.773, "c": 11.708, "alpha": 106.16, "beta": 101.37, "gamma": 106.04}, "sites": [["C", "2i", 0.0087, 0.1849, 0.0919], ["C", "2i", 0.0281, 0.3905, 0.2652], ["C", "2i", 0.1707, 0.76, 0.1799], ["C", "2i", 0.1904, 0.6722, 0.9598], ["C", "2i", 0.244, 0.8882, 0.2958], ["C", "2i", 0.2595, 0.7991, 0.0757], ["C", "2i", 0.2723, 0.4993, 0.3257], ["C", "2i", 0.2687, 0.2987, 0.5488], ["C", "2i", 0.3063, 0.3841, 0.669], ["C", "2i", 0.3171, 0.588, 0.4475], ["C", "2i", 0.3836, 0.995, 0.7646], ["C", "2i", 0.4522, 0.3099, 0.4885], ["C", "2i", 0.4612, 0.5142, 0.2675], ["C", "2i", 0.4567, 0.1233, 0.8802], ["C", "2i", 0.4746, 0.0322, 0.6607], ["H", "2i", 0.0315, 0.2953, 0.8548], ["H", "2i", 0.1288, 0.9738, 0.0802], ["H", "2i", 0.1435, 0.9558, 0.2757], ["H", "2i", 0.1848, 0.8579, 0.3699], ["H", "2i", 0.1565, 0.3718, 0.7114], ["H", "2i", 0.1811, 0.9434, 0.7334], ["H", "2i", 0.1713, 0.5753, 0.4924], ["H", "2i", 0.2584, 0.6881, 0.201], ["H", "2i", 0.3667, 0.1947, 0.8597], ["H", "2i", 0.3754, 0.0953, 0.6292], ["H", "2i", 0.411, 0.2423, 0.3934], ["H", "2i", 0.4298, 0.4471, 0.1735], ["H", "2i", 0.3986, 0.0966, 0.9564], ["H", "2i", 0.4275, 0.9388, 0.5803], ["H", "2i", 0.4625, 0.9207, 0.7881], ["O", "2i", 0.1336, 0.6385, 0.6861], ["O", "2i", 0.1397, 0.145, 0.1586], ["O", "2i", 0.2649, 0.5765, 0.9491], ["N", "2i", 0.0263, 0.688, 0.8664], ["N", "2i", 0.1228, 0.878, 0.0286], ["F", "2i", 0.0438, 0.1999, 0.4874]], "relaxed_in": "r²SCAN+rVV10", "starting_structure": "a measured one from the Crystallography Open Database"}, "ground_state": {"method": "r²SCAN+rVV10", "program": "dft", "energy_above_hull_meV_per_atom": 196, "magnetic_order": "none"}, "notes_on_the_results": {"notes": ["Electrons, whose edge lies at the zone-boundary point k = (0.5, −0.5, 0): 2.37 mₑ along a, 85 at 3° from [111] and 760 at 8° from [01−1], with a harmonic mean of 6.90. Their density-of-states mass, with all bands and valleys, is 6.79 mₑ. At the edge's own wavevector, the next band lies 0.19 eV higher. Among the states within 0.1 eV of the edge, that vertical distance falls to about 0.13 eV.", "Holes, whose edge lies at the zone-boundary point k = (0, 0.5, 0): 3.28 mₑ along a, 29.8 at 18° from [110] and 94 at 11° from the normal to the ab plane, with a harmonic mean of 8.60. Their density-of-states mass, with all bands and valleys, is 7.35 mₑ. At the edge's own wavevector, the next band lies 0.11 eV lower. Among the states within 0.1 eV of the edge, that vertical distance falls to about 0.01 eV.", "HSE06 puts the valence top at zone-boundary point k = (0.5, −0.5, 0), so the holes' masses may differ from these.", "The remaining notes are on the crystal's structure and ground state.", "Its volume ends 7% smaller than in the measured structure from which it began. The calculation leaves out thermal and zero-point expansion."], "on_the_method": {"known_error": "We have no test on crystals of molecules or on bands as narrow as its electrons' and holes', whose masses depend strongly on the functional, and whose real carriers often hop as small polarons."}}, "run_times": {"this_property": ["r²SCAN+rVV10 single point with band energies, 4 runs (72 atoms, 24 k-points): from 33 s (bands at 292 k-points) to 68 s (bands at 320 k-points) on 16 vCPUs, summing to 3.0 min.", "BoltzTraP2, band interpolation and Boltzmann transport (72 atoms, 8 bands, 295 irreducible k-points): 3 s on 4 vCPUs (AMD EPYC).", "Together these used 47 vCPU-minutes."]}}